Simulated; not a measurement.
{"formula": "YGaAl4", "space_group": "Immm", "property": "electric field gradients and quadrupole couplings", "method": {"name": "r²SCAN", "program": "dft", "known_error": "In our tests on 74 crystals, 83 quadrupole couplings of various elements lay typically 10% from the measured ones, and within 25% four times in five, though small ones can be far off."}, "notes": ["The gradients are for atoms at rest. Vzz is the tensor's principal value of largest size. A coupling is the size of eQVzz/h, for the isotope's tabulated quadrupole moment Q (Stone, IAEA, INDC(NDS)-0833, 2021)."], "caution": "Some of these results are doubtful; see the notes after them.", "values": {"sites": {"Y": {"Vzz_1e21_V_per_m2": 3.19, "asymmetry": 0.39}, "Ga": {"Vzz_1e21_V_per_m2": -6.38, "asymmetry": 0.64, "isotope": "69Ga", "quadrupole_coupling_size_MHz": 26.4, "highest_NQR_line_MHz": 14.0}, "Al": {"Vzz_1e21_V_per_m2": 2.03, "asymmetry": 0.29, "Vzz_axis": "at 68° to its shortest bond (to Al)", "isotope": "27Al", "quadrupole_coupling_size_MHz": 7.21, "highest_NQR_line_MHz": 2.13}}}, "structure": {"cell": {"a": 4.467, "b": 5.974, "c": 8.506}, "sites": [["Y", "2a", 0, 0, 0], ["Ga", "2d", 0.5, 0, 0.5], ["Al", "8l", 0, 0.235, 0.3348]], "relaxed_in": "r²SCAN", "starting_structure": "a calculated one from the Alexandria database"}, "ground_state": {"method": "r²SCAN", "program": "dft", "energy_above_hull_meV_per_atom": 137, "magnetic_order": "none"}, "notes_on_the_results": {"notes": ["By Löwdin's projections, Al's p orbital along the axis of Vzz holds 0.61 electrons, and the two across it 0.74 each on average. These counts move charge from anions to cations, so they compare only between sites with like neighbours, and to about 0.03 electron. In our tests an imbalance of under 0.2 electron followed the gradient poorly.", "At Y and Ga, a coarser mesh of k-points may change the gradient by up to a quarter, or by 0.04 × 10²¹ V/m² where it is small."]}, "run_times": {"this_property": ["r²SCAN single point with electric field gradients, 2 runs (6 atoms): 6 s (1,728 k-points) and 8 s (3,456 k-points) on 16 vCPUs (AMD EPYC).", "r²SCAN single point (6 atoms, 768 k-points): 12 s on 4 vCPUs (AMD EPYC).", "Together these used 4.5 vCPU-minutes."]}}